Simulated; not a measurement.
{"formula": "CaPdF6", "space_group": "P-31c", "property": "elastic stiffness", "method": {"name": "r²SCAN, from the stresses under strains of about 1% with the atoms relaxed, at 0 K", "program": "dft", "known_error": "In our tests of r²SCAN on semiconductors and insulators without moments, the bulk modulus was typically 6% from the measured one (167 crystals), and the shear modulus 4%, mostly too high (57)."}, "notes": ["The constants are the independent ones, in Voigt's notation, with x along a and y in the plane of a and b.", "The first three moduli are a polycrystal's, as Hill's means of Reuss's and Voigt's bounds, and they give the sound speeds and the Debye temperature. The hydrostatic bulk modulus is a single crystal's, in the limit of zero pressure. The minimum conductivity is Cahill's estimate of what vibrations alone would carry in the same solid fully disordered, at high temperature, and isn't the crystal's.", "An elastically stable crystal can still have unstable vibrations.", "The remaining notes are on the crystal's structure and ground state.", "In our tests on compounds of Rh, Ir, Pd, Pt or Au with oxygen or a halogen, the gap in r²SCAN was typically 30 to 50% narrower than HSE06's, which may itself be too wide."], "caution": "Some of these results are doubtful; see the notes after them.", "values": {"bulk_modulus_GPa": 25.7, "shear_modulus_GPa": 14.3, "young_modulus_GPa": 36.1, "poisson_ratio": 0.27, "elastically_stable": true, "elastic_constants_GPa": {"C11": 35.8, "C12": 13.5, "C13": 21.5, "C33": 58.9, "C44": 27.0, "C15": -10.2}, "density_g_per_cm3": 3.84, "hydrostatic_bulk_modulus_GPa": 24.4, "bulk_modulus_bounds_GPa": [24.4, 27.1], "shear_modulus_bounds_GPa": [10.6, 18.0], "universal_anisotropy_index": 3.6, "bulk_over_shear_modulus": 1.8, "young_moduli_along_x_y_z_GPa": [20.3, 20.3, 40.1], "linear_compressibilities_along_x_y_z_per_TPa": [18.9, 18.9, 3.18], "longitudinal_sound_speed_km_per_s": 3.41, "transverse_sound_speed_km_per_s": 1.93, "mean_sound_speed_km_per_s": 2.14, "debye_temperature_K": 264, "minimum_lattice_thermal_conductivity_W_per_m_K": 0.69}, "measured": ["Measured on CaPdF6 (LiSbF6 type, R-3): density 3.8 g/cm³ (direct density measurement).", "Measured on CaPdF6 (LiSbF6 type, R-3): density 3.81 g/cm³ (X-ray)."], "structure": {"cell": {"a": 5.138, "c": 9.857}, "sites": [["Ca", "2c", "1/3", "2/3", 0.25], ["Pd", "2b", 0, 0, 0], ["F", "12i", 0.0085, 0.3055, 0.6139]], "relaxed_in": "r²SCAN", "starting_structure": "a calculated one from the Alexandria database"}, "ground_state": {"method": "r²SCAN", "program": "dft", "energy_above_hull_meV_per_atom": 0, "magnetic_order": "none"}, "notes_on_the_results": {"notes": ["The crystal is so anisotropic that its polycrystal's shear modulus, and what follows from that, is only a rough guide."]}, "run_times": {"this_property": ["r²SCAN relaxation in a fixed cell for the elastic constants, 5 runs (16 atoms, 108 k-points): from 7 s (1 step) to 13 s (4 steps) on 16 vCPUs (AMD EPYC), summing to 54 s."]}}